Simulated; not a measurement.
{"formula": "Ca2Au3Sn5", "space_group": "Cmc2_1", "property": "Mössbauer parameters", "of": {"nucleus": "119Sn"}, "method": {"name": "r²SCAN", "program": "dft", "known_error": "In our tests its isomer shifts missed 27 measured ones by 0.12 mm/s on average, and its splittings were typically a quarter off, and too large for tin(II)."}, "notes": ["The parameters are for atoms at rest. Velocities are for the γ ray of 23.87 keV. The splitting has the sign of eQVzz, for the excited level's tabulated quadrupole moment Q of −132 mb (Stone, IAEA, INDC(NDS)-0833, 2021). A site's number counts its element's sites in the structure's order.", "The isomer shift is against CaSnO₃ or SnO₂, from the density at the nucleus by a straight line that is fitted to the measured shifts of 27 sites. How well it ranks similar crystals hasn't been tested.", "Spin–orbit coupling is left out, which can move the gradients at and beside Au and Sn. In our tests it moved some heavy elements' by next to nothing, and Bi's in Bi₂Se₃ by over half.", "Where the asymmetry is near 1, the signs and Vzz's axis say little.", "The remaining notes are on the crystal's structure and ground state.", "r²SCAN puts grey tin, the reference for Sn, about 0.1 eV per atom too far below white tin, the metal (against the real difference in Mehl et al., arXiv:2010.07168). So a metal's formation energy can be about 0.1 eV too high for each Sn atom, as our fit to measured intermetallics also finds, with a wide scatter. That changes its energy above the hull only where elemental Sn is a competing phase."], "values": {"sites": {"Sn1": {"isomer_shift_mm_per_s": 2.22, "quadrupole_splitting_mm_per_s": -1.66, "Vzz_1e21_V_per_m2": 19.6, "asymmetry": 0.33, "Vzz_axis": "at 84° to its shortest bond (to Au)"}, "Sn2": {"isomer_shift_mm_per_s": 2.45, "quadrupole_splitting_mm_per_s": -0.59, "Vzz_1e21_V_per_m2": 6.76, "asymmetry": 0.54, "Vzz_axis": "at 90° to its shortest bond (to Au)"}, "Sn3": {"isomer_shift_mm_per_s": 2.39, "quadrupole_splitting_mm_per_s": -0.64, "Vzz_1e21_V_per_m2": 6.83, "asymmetry": 0.9, "Vzz_axis": "at 51° to its shortest bond (to Au)"}, "Sn4": {"isomer_shift_mm_per_s": 2.89, "quadrupole_splitting_mm_per_s": -0.68, "Vzz_1e21_V_per_m2": 7.99, "asymmetry": 0.41, "Vzz_axis": "along c"}, "Sn5": {"isomer_shift_mm_per_s": 2.05, "quadrupole_splitting_mm_per_s": -0.53, "Vzz_1e21_V_per_m2": 6.32, "asymmetry": 0.21, "Vzz_axis": "at 55° to its shortest bond (to Au)"}}, "mean_isomer_shift_mm_per_s": 2.4}, "structure": {"cell": {"a": 4.53, "b": 27.44, "c": 7.802}, "sites": [["Ca", "4a", 0, 0.023, 0], ["Ca", "4a", 0, 0.3267, 0.0304], ["Au", "4a", 0, 0.1057, 0.7347], ["Au", "4a", 0, 0.2704, 0.5285], ["Au", "4a", 0, 0.4532, 0.7866], ["Sn", "4a", 0, 0.0985, 0.3678], ["Sn", "4a", 0, 0.206, 0.2354], ["Sn", "4a", 0, 0.2049, 0.8193], ["Sn", "4a", 0, 0.3808, 0.4951], ["Sn", "4a", 0, 0.4517, 0.1658]], "relaxed_in": "r²SCAN", "starting_structure": "a calculated one from the Alexandria database"}, "ground_state": {"method": "r²SCAN", "program": "dft", "energy_above_hull_meV_per_atom": 68, "magnetic_order": "none"}, "notes_on_the_results": {"notes": ["By Löwdin's projections, Sn1's valence shell holds 1.57 s and 2.90 p electrons, of which the p orbital along the axis of Vzz holds 0.78 electrons, and the two across it 1.06 each on average; Sn3's valence shell holds 1.61 s and 2.76 p electrons, of which the p orbital along the axis of Vzz holds 0.85 electrons, and the two across it 0.96 each on average; Sn4's valence shell holds 1.75 s and 2.56 p electrons, of which the p orbital along the axis of Vzz holds 0.77 electrons, and the two across it 0.90 each on average. These counts move charge from anions to cations, so they compare only between sites with like neighbours, and to about 0.03 electron. In our tests such counts followed large changes of a gradient, but not always those of about 10%. In a few test crystals an s electron was worth about +3.6 mm/s of shift, and a p electron −0.4."]}, "run_times": {"this_property": ["r²SCAN single point with electric field gradients, 2 runs (20 atoms): 73 s (288 k-points) and 88 s (450 k-points) on 16 vCPUs (Intel Xeon).", "r²SCAN single point (20 atoms, 288 k-points): 2.0 min on 16 vCPUs (Intel Xeon).", "Together these used 75 vCPU-minutes."]}}